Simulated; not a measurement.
{"formula": "Ba3Sc2O5F2", "space_group": "I4/mmm", "property": "Seebeck coefficient against doping and temperature", "of": {"carriers": "electrons"}, "method": {"name": "Boltzmann equation at a constant relaxation time, on r²SCAN's bands with spin–orbit coupling", "program": "The DFT code and BoltzTraP2 26.3.1", "known_error": "In our only tests with gaps over 1 eV in r²SCAN, on three oxides and TiCoSb, whose gaps reach 2.2 eV, it fell short of all 14 measured coefficients, typically by a third. Our checks add no k-points between the lines that a note describes, so a value can occasionally be off by several times what they show, above all where many bands cross near an edge, as in a supercell."}, "notes": ["Each mass is that of one parabolic band with as many electrons and the same conductivity or Seebeck coefficient.", "The values without an axis are for grains of all orientations side by side.", "While one sign of carrier conducts, the coefficient depends on how the relaxation time changes with energy, and not on its length. The second set of values has scattering in proportion to the density of states, which in doped crystals missed measurements by more, nearly always falling short, and sometimes had the wrong sign.", "Doping only moves the Fermi level in the static crystal's bands, which is crude at 10²¹ per cm³. Phonon drag and polarons are left out, and whether the crystal can be so doped or so heated isn't calculated.", "The remaining notes are on the crystal's structure and ground state.", "The gap in r²SCAN is typically 20 to 30% too narrow, by our tests."], "caution": "Some of these results are doubtful; see the notes after them.", "values": {"net_doping_per_cm3": [1e+18, 1e+19, 1e+20, 1e+21], "seebeck_coefficient_microvolt_per_K": {"300 K": [-481, -294, -164, -76], "600 K": [-660, -464, -281, -134], "900 K": [-745, -547, -353, -181]}, "seebeck_coefficient_with_scattering_by_density_of_states_microvolt_per_K": {"300 K": [-380, -188, -33, -49], "600 K": [-515, -319, -140, -56], "900 K": [-605, -408, -219, -84]}, "seebeck_coefficient_by_axis_microvolt_per_K": {"a": {"300 K": [-494, -306, -169, -75], "600 K": [-665, -468, -284, -136], "900 K": [-748, -550, -357, -185]}, "c": {"300 K": [-445, -256, -139, -83], "600 K": [-641, -445, -270, -130], "900 K": [-728, -530, -338, -164]}}, "conductivity_over_relaxation_time_1e18_per_ohm_m_s": {"300 K": [0.036, 0.35, 2.9, 19], "600 K": [0.024, 0.24, 2.3, 18], "900 K": [0.02, 0.2, 1.9, 17]}, "conductivity_over_relaxation_time_by_axis_1e18_per_ohm_m_s": {"a": {"300 K": [0.041, 0.4, 3.5, 23], "600 K": [0.029, 0.29, 2.8, 23], "900 K": [0.024, 0.24, 2.4, 21]}, "c": {"300 K": [0.027, 0.25, 1.6, 11], "600 K": [0.014, 0.14, 1.3, 10], "900 K": [0.011, 0.11, 1.0, 8.8]}}, "fermi_level_above_the_conduction_band_bottom_eV": {"300 K": [-0.07, -0.01, 0.07, 0.19], "600 K": [-0.24, -0.12, 0.01, 0.17], "900 K": [-0.43, -0.26, -0.07, 0.14]}, "conductivity_mass_in_electron_masses": {"300 K": [0.77, 0.8, 0.97, 1.5], "600 K": [1.2, 1.2, 1.2, 1.5], "900 K": [1.4, 1.4, 1.5, 1.6]}, "seebeck_mass_in_electron_masses": {"300 K": [0.91, 0.97, 1.5, 2.6], "600 K": [1.8, 1.8, 2.0, 2.6], "900 K": [2.3, 2.3, 2.4, 2.7]}, "highest_power_factor_over_relaxation_time_1e10_W_per_m_K2_s": {"300 K": 12, "600 K": 33, "900 K": 56}, "doping_at_that_power_factor_per_cm3": {"300 K": 6e+20, "600 K": 1e+21, "900 K": 1e+21}, "seebeck_coefficient_at_that_power_factor_microvolt_per_K": {"300 K": -96, "600 K": -134, "900 K": -181}, "with_a_coefficient_of_at_least_100_microvolt_per_K": {"highest_power_factor_over_relaxation_time_1e10_W_per_m_K2_s": {"300 K": 12}, "doping_at_that_power_factor_per_cm3": {"300 K": 5e+20}, "seebeck_coefficient_at_that_power_factor_microvolt_per_K": {"300 K": -100}}, "gap_of_these_bands_eV": 4.45}, "structure": {"cell": {"a": 4.154, "c": 22.146}, "sites": [["Ba", "2a", 0, 0, 0], ["Ba", "4e", 0, 0, 0.1755], ["Sc", "4e", 0, 0, 0.4097], ["O", "2b", 0, 0, 0.5], ["O", "8g", 0, 0.5, 0.1014], ["F", "4e", 0, 0, 0.2998]], "relaxed_in": "r²SCAN", "starting_structure": "a calculated one, made by putting other elements into a structure from the Materials Project or the Crystallography Open Database and relaxing it with the learned potential PET-OMat"}, "ground_state": {"method": "r²SCAN", "program": "dft", "energy_above_hull_meV_per_atom": 0, "magnetic_order": "none"}, "notes_on_the_results": {"notes": ["The bands have a gap of 4.45 eV, against a gap of 4.45 eV without spin–orbit coupling.", "Within 0.3 eV of their bottom, the conduction bands have minima at the zone-boundary point k = (0, 0, 1) (one valley), at the zone-boundary point k = (0, 0, 1) (one valley, 0.10 eV higher), at a point near k = (0.11, 0.11, 0) (4 valleys, 0.12 eV higher), at Γ (one valley, 0.15 eV higher) and further off at other points. Here k is in the reciprocal axes of the conventional cell. Valleys with a barrier of under 15 meV between them count as one. Where two bands cross, the interpolation can make the crossing look like a valley.", "The sums count the calculated bands' states within 1.2 eV of the band edges, with BoltzTraP2's limit on the Fermi function's argument (fd._FD_XMAX) set to 60. For the second set, our script finds the mean squared velocity at each energy in bins of 0.005 meV, on up to eight randomly shifted k-meshes.", "BoltzTraP2 interpolated the bands from 242 k-points that symmetry leaves distinct, and misses further points near the edges by about 3 meV. The crystal's lattice planes lie up to 11.1 Å apart, so each k-point near a band edge was put on a line of 12 across the zone, at right angles to those planes. As a check, the sums were repeated with lines of half as many, and with a Fourier series that is smoother from one line to the next, each time with other random shifts. That changes the given tables of Seebeck coefficients and conductivities by 3% or less, with a coefficient's size taken as at least 86 μV/K and at most 500.", "The highest power factor is sought among the dopings of 10¹⁷ to 10²¹ per cm³ that give the coefficient the carriers' own sign, and leave the Fermi level within 0.5 eV of the gap. At 600 and 900 K it is still rising at one of those limits. At 300 K its coefficient is under 100 μV/K in size, so the carriers' own conduction of heat would leave a poor thermoelectric."]}, "run_times": {"this_property": ["r²SCAN+SOC single point with band energies, 2 runs (12 atoms, 49 k-points): 11 s (bands at 30 k-points) and 20 s (bands at 88 k-points) on 16 vCPUs (AMD EPYC).", "r²SCAN+SOC single point with band energies (12 atoms, 49 k-points, bands at 3 k-points): 13 s on 4 vCPUs (AMD EPYC).", "r²SCAN+SOC single point with band energies (12 atoms, 49 k-points, bands at 163 k-points): 3.2 min on 4 vCPUs (Intel Xeon).", "BoltzTraP2, band interpolation and Boltzmann transport, 3 runs (12 atoms, 15 bands): from 21 s (134 irreducible k-points) to 23 s (242 irreducible k-points) on 4 vCPUs (Intel Xeon), summing to 66 s.", "BoltzTraP2, band interpolation and search for valleys (12 atoms, 15 bands, 85 irreducible k-points): 4 s on 4 vCPUs (AMD EPYC).", "Together these used 27 vCPU-minutes."]}}